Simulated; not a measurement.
{"formula": "MgP", "space_group": "P4_2/mnm", "property": "orbital make-up of the electronic states", "method": {"name": "r²SCAN, with Löwdin's projections of the states", "program": "our DFT code", "known_error": "In our tests on 61 crystals, our DFT code and VASP agreed within 0.05 eV on a centre and 1 point on a share nine times in ten, but another choice of orbitals often changes a share by 10 to 60% of itself, and typically moves a centre by 0.1 eV, or by 0.3 for an early metal's d and 0.7 for a metal's p."}, "notes": ["Our DFT code projects the states on free atoms' orbitals, made orthogonal by Löwdin's method, and our own script averages over energy, so counts and shares are approximate.", "A shell's centre is the mean energy of the middle 80% of its filled states, over all its element's atoms, and its marks are the means around their 10% and 90% points. Its count includes its share of the bonds, so a formally empty shell has one too.", "Energies are from the valence-band top, and states are counted down to −17 eV. A shell may have gaps between its marks, so its centre is a mean and needn't be a level. Weight in a distant band can pull a mark far out, and the centre too.", "The shares of the highest filled and the lowest empty state are means over any states that are degenerate with them. Those within 0.3 eV can differ, since a flatter band nearby can outweigh that state."], "caution": "Some of these results are doubtful; see the notes after them.", "values": {"filled_shells": {"P 3p": {"electrons_per_atom": 4.5, "centre_eV": -2.8, "lower_mark_eV": -5.4, "upper_mark_eV": -0.9}}, "shares_within_0.3_eV_of_the_valence_band_top_percent": {"P 3p": 94, "the rest": 6}, "shares_within_0.3_eV_of_the_conduction_band_bottom_percent": {"P 3p": 36, "the rest": 64}, "shares_of_the_highest_filled_state_percent": {"P 3p": 96, "the rest": 4}, "shares_of_the_lowest_empty_state_percent": {"P 3p": 33, "the rest": 67}}, "structure": {"cell": {"a": 5.305, "c": 6.412}, "sites": [["Mg", "4d", 0, 0.5, 0.25], ["P", "4f", 0.1488, 0.1488, 0]], "relaxed_in": "r²SCAN", "starting_structure": "a calculated one from the Alexandria database"}, "ground_state": {"method": "r²SCAN", "program": "our DFT code", "energy_above_hull_meV_per_atom": 76, "magnetic_order": "none"}, "notes_on_the_results": {"notes": ["The rest of the states lies in shells that aren't named, such as most elements' outer s, or in no orbital, as between the atoms. At the conduction-band bottom it is so large that the named shells are a poor description. Most metals' empty p shells aren't projected on, so their neighbours' counts and shares take in part of that weight.", "The remaining notes are on the crystal's structure and ground state.", "At its size, the gap in r²SCAN is typically 20 to 40% too narrow, by our tests, and can be under half the real one."]}, "run_times": {"this_property": ["Our DFT code, r²SCAN single point with density of states (8 atoms, 100 k-points, 1,089-point k-mesh for the density of states): 6 s on 16 vCPUs (AMD EPYC)."]}}